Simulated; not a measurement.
{"formula": "Ba6Au5Ge", "space_group": "Cmmm", "property": "relaxed structure and formation energy", "method": {"name": "r²SCAN", "program": "our DFT code", "known_error": "On alloys and other crystals with few anions or none in our tests, it missed measured formation enthalpies by 0.05 eV per atom and volumes by 1.5% on average. Its competing phases and elements may have used any of our builds. Put on one zero, their energies agreed within 0.13 meV per atom in nine of ten, but about one magnetic run in fifty ended in another state."}, "notes": ["A learned potential took the relaxation's first steps, and DFT finished it. No distortion of lower symmetry was looked for, except any that an order of spins or orbitals brings, so the crystal may be unstable against one.", "The values with spin–orbit coupling rest on a further run, with no atom moved. All the others leave it out. In our tests on six compounds, our DFT code and VASP differed by 0.01 eV per atom on average in the coupling's effect on the formation energy.", "The hull is built from a list of measured and predicted phases of these elements, in the same method. Most of those were relaxed by a learned potential and then loosely by DFT, which in a few left the potential's cell as it was.", "In our tests the cohesive energies of 22 transition metals missed by 0.4 eV per atom on average, and a compound carries its elements' errors in proportion.", "The states at the Fermi level are averaged over about 0.1 eV.", "A label such as Ba1 counts that element's sites, in the structure's order.", "The formation energy is relative to bcc Ba, fcc Au and diamond Ge.", "Our list of phases has no other structure of this formula, so none was compared."], "values": {"formation_energy_eV_per_atom": -0.735, "energy_above_hull_meV_per_atom": 42, "cohesive_energy_eV_per_atom": 3.5, "band_gap_eV": 0.0, "states_at_fermi_level_per_eV_per_atom": 0.83, "unenhanced_sommerfeld_coefficient_mJ_per_K2_per_mol_of_atoms": 1.95, "density_g_per_cm3": 8.12, "volume_Å3_per_atom": 32.06, "magnetic_order": "none", "formation_energy_with_spin_orbit_eV_per_atom": -0.72, "band_gap_with_spin_orbit_eV": 0.0, "states_at_fermi_level_with_spin_orbit_per_eV_per_atom": 0.73, "dimensions_of_bonding": 3, "is_polar": false, "nearest_neighbours_Å": {"Ba–Ge": 3.43, "Ba–Au": 3.45}, "neighbours": {"Ba1": "2 Ge at 3.46 Å, 6 Au (2 at 3.47, 2 at 3.48 and 2 at 3.49 Å) and 6 Ba (4 at 3.96, 1 at 4.00 and 1 at 4.07 Å)", "Ba2": "1 Ge at 3.43 Å, 7 Au (4 at 3.45, 2 at 3.48 and 1 at 3.51 Å) and 6 Ba at 3.96 to 4.08 Å", "Au1": "8 Ba (4 at 3.45 and 4 at 3.48 Å)", "Au2": "8 Ba (2 at 3.47, 4 at 3.48 and 2 at 3.51 Å)", "Au3": "8 Ba (6 at 3.45 and 2 at 3.49 Å)", "Ge": "8 Ba (4 at 3.43 and 4 at 3.46 Å) [cube]"}, "shortest_distances_of_other_pairs_Å": {"Au–Au": 3.94}, "lowest_mixture_of_other_formulas": [{"formula": "BaAu", "space_group": "Pnma", "share_of_atoms": 0.833, "formation_energy_eV_per_atom": -0.789, "structure_is_from": "the Materials Project"}, {"formula": "BaGe", "space_group": "Cmcm", "share_of_atoms": 0.167, "formation_energy_eV_per_atom": -0.719, "structure_is_from": "the Materials Project"}], "energy_above_that_mixture_meV_per_atom": 42}, "structure": {"cell": {"a": 5.639, "b": 16.917, "c": 8.067}, "sites": [["Ba", "4k", 0, 0, 0.2521], ["Ba", "8n", 0, 0.3352, 0.2528], ["Au", "2b", 0.5, 0, 0], ["Au", "4i", 0, 0.1666, 0], ["Au", "4j", 0, 0.1688, 0.5], ["Ge", "2c", 0.5, 0, 0.5]], "relaxed_in": "r²SCAN", "before_relaxation": {"source": "a guess, made by putting other elements into another crystal's structure, and relaxing or resizing it with learned potentials", "space_group": "Cmmm", "cell": {"a": 5.63, "b": 16.87, "c": 8.012}, "sites": [["Ba", "4k", 0, 0, 0.2511], ["Ba", "8n", 0, 0.3352, 0.2532], ["Au", "2b", 0.5, 0, 0], ["Au", "4i", 0, 0.1678, 0], ["Au", "4j", 0, 0.1672, 0.5], ["Ge", "2c", 0.5, 0, 0.5]]}}, "notes_on_the_results": {"notes": ["The relaxed crystal is itself among the listed phases, one built by analogy with a form of Ca₆Au₅Ge.", "No lower state came from starting with parallel spins. The first, coarse run had moments, which died in the relaxation."]}, "run_times": {"relaxation_and_ground_state": ["The learned potential PET-MAD, first guess at the structure, which DFT may not use (12 atoms): 11 s on 4 vCPUs (AMD EPYC).", "Our DFT code, r²SCAN single point, 3 runs (12 atoms): from 15 s (120 k-points, light settings) to 48 s (216 k-points) on 4 vCPUs (Intel Xeon), summing to 85 s.", "Our DFT code, r²SCAN single point, 2 runs (12 atoms, 120 k-points, spin-polarised, light settings): 10 to 11 s each on 16 vCPUs (AMD EPYC).", "Our DFT code, r²SCAN relaxation, 2 runs (12 atoms, 120 k-points, spin-polarised, 4 steps): 16 to 19 s each on 16 vCPUs (AMD EPYC).", "Our DFT code, r²SCAN single point with band energies (12 atoms, 144 k-points, bands at 118 k-points): 18 s on 16 vCPUs (AMD EPYC).", "Our DFT code, r²SCAN single point with density of states (12 atoms, 48 k-points, 384-point k-mesh for the density of states): 11 s on 16 vCPUs (AMD EPYC).", "Our DFT code, r²SCAN+SOC single point with density of states (12 atoms, 48 k-points, 384-point k-mesh for the density of states): 33 s on 16 vCPUs (AMD EPYC).", "Together these used 38 vCPU-minutes."]}}